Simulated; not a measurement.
{"formula": "AgZrVO5", "space_group": "C2/c", "property": "electric field gradients and quadrupole couplings", "method": {"name": "r²SCAN", "program": "dft", "known_error": "In our tests on 74 crystals, 83 quadrupole couplings of various elements lay typically 10% from the measured ones, and within 25% four times in five, though small ones can be far off."}, "notes": ["The gradients are for atoms at rest. Vzz is the tensor's principal value of largest size. A coupling is the size of eQVzz/h, for the isotope's tabulated quadrupole moment Q (Stone, IAEA, INDC(NDS)-0833, 2021). A site's number counts its element's sites in the structure's order.", "The remaining notes are on the crystal's structure and ground state.", "r²SCAN puts Cu's and Ag's filled d levels too high, so such a compound's gap is typically 0.8 to 1.5 eV too narrow, and can close."], "values": {"sites": {"Ag": {"Vzz_1e21_V_per_m2": -10.8, "asymmetry": 0.72}, "Zr": {"Vzz_1e21_V_per_m2": -15.0, "asymmetry": 0.22, "isotope": "91Zr", "quadrupole_coupling_size_MHz": 64.0, "highest_NQR_line_MHz": 19.0}, "V": {"Vzz_1e21_V_per_m2": 0.56, "asymmetry": 0.18, "Vzz_axis": "at 41° to its shortest bond (to O)", "isotope": "51V", "quadrupole_coupling_size_MHz": 0.707, "highest_NQR_line_MHz": 0.151}, "O1": {"Vzz_1e21_V_per_m2": 4.36, "asymmetry": 0.29, "isotope": "17O", "quadrupole_coupling_size_MHz": 2.7, "highest_NQR_line_MHz": 0.797}, "O2": {"Vzz_1e21_V_per_m2": 1.9, "asymmetry": 0.26, "isotope": "17O", "quadrupole_coupling_size_MHz": 1.18, "highest_NQR_line_MHz": 0.349}, "O3": {"Vzz_1e21_V_per_m2": -2.53, "asymmetry": 0.57, "isotope": "17O", "quadrupole_coupling_size_MHz": 1.57, "highest_NQR_line_MHz": 0.445}}}, "structure": {"cell": {"a": 7.407, "b": 8.914, "c": 7.714, "beta": 114.99}, "sites": [["Ag", "4e", 0, 0.3217, 0.25], ["Zr", "4a", 0, 0, 0], ["V", "4e", 0, 0.6652, 0.25], ["O", "4e", 0, 0.0725, 0.25], ["O", "8f", 0.0757, 0.2216, 0.6152], ["O", "8f", 0.1931, 0.4466, 0.8966]], "relaxed_in": "r²SCAN", "starting_structure": "a calculated one from the Alexandria database"}, "ground_state": {"method": "r²SCAN", "program": "dft", "energy_above_hull_meV_per_atom": 37, "magnetic_order": "none"}, "notes_on_the_results": {"notes": ["By Löwdin's projections, V's d orbitals hold 3.25 electrons, and dxy + dx²−y² − (dxz + dyz)/2 − dz² is +0.01, with z along the axis of Vzz. These counts move charge from anions to cations, so they compare only between sites with like neighbours, and to about 0.03 electron. A positive imbalance makes Vzz more positive, but uneven p orbitals, which aren't counted, often outweigh it."]}, "run_times": {"this_property": ["r²SCAN single point with electric field gradients (16 atoms, 175 k-points): 10 s on 16 vCPUs (AMD EPYC).", "r²SCAN single point (16 atoms, 175 k-points): 11 s on 16 vCPUs (AMD EPYC).", "Together these used 5.6 vCPU-minutes."]}}